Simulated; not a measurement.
{"formula": "SbP3Se9", "space_group": "Cc", "property": "orbital make-up of the electronic states", "method": {"name": "r²SCAN+rVV10, with Löwdin's projections of the states", "program": "our DFT code", "known_error": "In our tests on 61 crystals, our DFT code and VASP agreed within 0.05 eV on a centre and 1 point on a share nine times in ten, but another choice of orbitals often changes a share by 10 to 60% of itself, and typically moves a centre by 0.1 eV, or by 0.3 for an early metal's d and 0.7 for a metal's p."}, "notes": ["Our DFT code projects the states on free atoms' orbitals, made orthogonal by Löwdin's method, and our own script averages over energy, so counts and shares are approximate.", "A shell's centre is the mean energy of the middle 80% of its filled states, over all its element's atoms, and its marks are the means around their 10% and 90% points. Its count includes its share of the bonds, so a formally empty shell has one too.", "Energies are from the valence-band top, and states are counted down to −17 eV. A shell may have gaps between its marks, so its centre is a mean and needn't be a level. Weight in a distant band can pull a mark far out, and the centre too.", "The shares of the highest filled and the lowest empty state are means over any states that are degenerate with them. Those within 0.3 eV can differ, since a flatter band nearby can outweigh that state.", "The rest of the states lies in shells that aren't named, such as most elements' outer s, or in no orbital, as between the atoms.", "These states are calculated without spin–orbit coupling, which would split Sb 5p and Se 4p.", "The remaining notes are on the crystal's structure and ground state.", "The gap in r²SCAN+rVV10 is typically 20 to 30% too narrow, by our tests."], "caution": "The crystal's structure or ground state is in some doubt; see the notes after the results.", "values": {"filled_shells": {"Sb 5s": {"electrons_per_atom": 1.9, "centre_eV": -8.42, "lower_mark_eV": -12.4, "upper_mark_eV": -2.2}, "Sb 5p": {"electrons_per_atom": 2.6, "centre_eV": null, "lower_mark_eV": null, "upper_mark_eV": -0.8}, "P 3p": {"electrons_per_atom": 3.0, "centre_eV": null, "lower_mark_eV": null, "upper_mark_eV": -2.2}, "Se 4p": {"electrons_per_atom": 4.3, "centre_eV": -2.63, "lower_mark_eV": -6.8, "upper_mark_eV": -0.5}}, "shares_within_0.3_eV_of_the_valence_band_top_percent": {"Se 4p": 85, "Sb 5p": 4, "Sb 5s": 3, "P 3p": 3, "the rest": 4}, "shares_within_0.3_eV_of_the_conduction_band_bottom_percent": {"Se 4p": 52, "Sb 5p": 16, "P 3p": 10, "Sb 5s": 1, "the rest": 22}, "shares_of_the_highest_filled_state_percent": {"Se 4p": 83, "Sb 5p": 6, "Sb 5s": 5, "P 3p": 2, "the rest": 4}, "shares_of_the_lowest_empty_state_percent": {"Se 4p": 51, "Sb 5p": 17, "P 3p": 9, "Sb 5s": 1, "the rest": 23}}, "structure": {"cell": {"a": 18.983, "b": 8.988, "c": 11.901, "beta": 129.93}, "sites": [["Sb", "4a", 0, 0.1498, 0], ["P", "4a", 0.0833, 0.3994, 0.8006], ["P", "4a", 0.1617, 0.1481, 0.6993], ["P", "4a", 0.2743, 0.4131, 0.6509], ["Se", "4a", 0.021, 0.4669, 0.5846], ["Se", "4a", 0.1427, 0.3789, 0.4193], ["Se", "4a", 0.1785, 0.0992, 0.2347], ["Se", "4a", 0.1992, 0.229, 0.9154], ["Se", "4a", 0.293, 0.1742, 0.7303], ["Se", "4a", 0.2776, 0.4057, 0.268], ["Se", "4a", 0.3875, 0.4281, 0.6378], ["Se", "4a", 0.4665, 0.1794, 0.2868], ["Se", "4a", 0.5021, 0.3921, 0.8946]], "relaxed_in": "r²SCAN+rVV10", "starting_structure": "a calculated one from the Alexandria database"}, "ground_state": {"method": "r²SCAN+rVV10", "program": "our DFT code", "energy_above_hull_meV_per_atom": 104, "magnetic_order": "none"}, "notes_on_the_results": {"notes": ["Part of Sb 5p lies far down, among the s bands, which pull its lower mark down to −9.8 eV, and can pull its centre too, which comes out at −3.34 eV, so neither is given as a value.", "Part of P 3p lies far down, among the s bands, which pull its lower mark down to −13.5 eV, and can pull its centre too, which comes out at −6.01 eV, so neither is given as a value.", "The remaining notes are on the crystal's structure and ground state.", "The crystal's relaxation moved far from the starting structure."]}, "run_times": {"this_property": ["Our DFT code, r²SCAN+rVV10 single point with density of states (26 atoms, 4×4×4 k-mesh, 8×8×8 k-mesh for the density of states): 13 min on 16 vCPUs (Intel Xeon)."]}}